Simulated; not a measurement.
{"formula": "FeSi", "space_group": "P2_13", "property": "Raman spectrum", "method": {"name": "harmonic modes at Γ, from force constants by displacements in r²SCAN", "program": "The DFT code, with our own scripts for the modes and their symmetries", "known_error": "In our tests on 8 metals, half of 23 measured Raman lines were met within 2.1%, but three were 13 to 15% off."}, "notes": ["The lines' areas aren't calculated.", "The magnetic order has less symmetry than the atoms, and the modes are averaged over its domains, so any splitting that it causes is left out.", "Scattering by magnons is left out.", "The k-points can move a metal's low modes far: in our tests a denser mesh raised one by half in one metal, and made a large imaginary one real in another.", "The remaining notes are on the crystal's structure and ground state.", "r²SCAN can give a metal moments that are too large, or that the real one lacks, and can choose the wrong order."], "caution": "Some of these results are doubtful; see the notes after them.", "structure": {"cell": {"a": 4.445}, "sites": [["Fe", "4a", 0.1109, 0.1109, 0.1109], ["Si", "4a", 0.4052, 0.4052, 0.4052]], "relaxed_in": "r²SCAN", "starting_structure": "a calculated one from the Materials Project"}, "values": {"lines_allowed_by_symmetry": 9, "strongest_line_cm-1": null, "strongest_line_percent_of_area": null, "strongest_line_efficiency_1e-9_per_cm_per_sr": null, "total_efficiency_1e-9_per_cm_per_sr": null, "lines": [{"frequency_cm-1": 215, "symmetry": "E", "kinetic_energy_and_motion": "Fe 56%, Si 44%"}, {"frequency_cm-1": 230, "symmetry": "T", "kinetic_energy_and_motion": "Fe 66%, Si 34%"}, {"frequency_cm-1": 239, "symmetry": "A", "kinetic_energy_and_motion": "Fe 97%"}, {"frequency_cm-1": 268, "symmetry": "T", "kinetic_energy_and_motion": "Fe 73%, Si 27%"}, {"frequency_cm-1": 332, "symmetry": "T", "kinetic_energy_and_motion": "Si 56%, Fe 44%; stretches Fe–Si"}, {"frequency_cm-1": 334, "symmetry": "E", "kinetic_energy_and_motion": "Si 56%, Fe 44%; stretches Fe–Si"}, {"frequency_cm-1": 352, "symmetry": "T", "kinetic_energy_and_motion": "Si 71%, Fe 29%; stretches Fe–Si"}, {"frequency_cm-1": 403, "symmetry": "A", "kinetic_energy_and_motion": "Si 97%; stretches Fe–Si"}, {"frequency_cm-1": 457, "symmetry": "T", "kinetic_energy_and_motion": "Si 79%, Fe 21%; stretches Fe–Si"}], "optical_modes_by_where_symmetry_allows_them": {"Raman": "2A + 2E", "Raman and infrared": "5T"}}, "measured": ["The measured highest infrared-active phonon that isn't an LO mode is 454 cm⁻¹, the highest infrared-active mode, at 4 K, by infrared reflectivity, on a single crystal (Damascelli et al., arXiv:cond-mat/9706155, 1997).", "A measured frequency includes anharmonicity, which a harmonic one leaves out, and a mode that the measurement doesn't see can lie higher."], "ground_state": {"method": "r²SCAN", "program": "dft", "energy_above_hull_meV_per_atom": 0, "magnetic_order": "antiferromagnetic", "kind_of_order_is_decided_in_this_method": false}, "notes_on_the_results": {"notes": ["This crystal's measured lines, matched by symmetry and order, are as quoted by Damascelli et al. (arXiv:cond-mat/9706155).", "In r²SCAN the crystal has no gap, so any laser would be in resonance.", "A separate calculation of its harmonic spectrum, by frozen waves, found no imaginary mode at its own wavevectors.", "The remaining notes are on the crystal's structure and ground state.", "The magnetic order is undecided, since the lowest states are too close to rank with confidence.", "In its magnetic order, a distortion strains the crystal by up to 1.5% and shifts atoms by up to 0.05 Å, which is averaged out in the structure that is given."]}, "run_times": {"this_property": ["r²SCAN finite-difference Γ-point phonons with their ground state (16 atoms, 504 k-points, spin-polarised): 83 min on 16 vCPUs (AMD EPYC)."]}}